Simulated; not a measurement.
{"formula": "C12H10CuIN4", "space_group": "P-1", "property": "orbital make-up of the electronic states", "method": {"name": "r²SCAN+rVV10, with Löwdin's projections of the states", "program": "our DFT code", "known_error": "In our tests on 61 crystals, our DFT code and VASP agreed within 0.05 eV on a centre and 1 point on a share nine times in ten, but another choice of orbitals often changes a share by 10 to 60% of itself, and typically moves a centre by 0.1 eV, or by 0.3 for an early metal's d and 0.7 for a metal's p."}, "notes": ["Our DFT code projects the states on free atoms' orbitals, made orthogonal by Löwdin's method, and our own script averages over energy, so counts and shares are approximate.", "A shell's centre is the mean energy of the middle 80% of its filled states, over all its element's atoms, and its marks are the means around their 10% and 90% points. Its count includes its share of the bonds, so a formally empty shell has one too.", "Energies are from the valence-band top, and states are counted down to −12 eV. A shell may have gaps between its marks, so its centre is a mean and needn't be a level. Weight in a distant band can pull a mark far out, and the centre too.", "The shares of the highest filled and the lowest empty state are means over any states that are degenerate with them. Those within 0.3 eV can differ, since a flatter band nearby can outweigh that state.", "The rest of the states lies in shells that aren't named, such as most elements' outer s, or in no orbital, as between the atoms. Most metals' empty p shells aren't projected on, so their neighbours' counts and shares take in part of that weight.", "These states are calculated without spin–orbit coupling, which would split I 5p.", "The remaining notes are on the crystal's structure and ground state.", "r²SCAN binds monovalent Cu in halides too weakly against divalent Cu and the metal, by 0.3 to 0.5 eV for each Cu atom in our tests against measurement. So it makes the real CuCl, CuBr and CuI unstable, and halides with less Cu too stable.", "r²SCAN+rVV10 puts Cu's and Ag's filled d levels too high, so such a compound's gap is typically 0.6 to 1.1 eV too narrow, and can close."], "caution": "Some of these results are doubtful; see the notes after them.", "structure": {"cell": {"a": 7.8, "b": 9.56, "c": 9.961, "alpha": 105.58, "beta": 104.29, "gamma": 110.02}, "sites": [["Cu", "2i", 0.0863, 0.1601, 0.1528], ["C", "2i", 0.0835, 0.3485, 0.9608], ["C", "2i", 0.1437, 0.0369, 0.396], ["C", "2i", 0.1743, 0.3933, 0.8684], ["C", "2i", 0.2125, 0.9332, 0.4317], ["C", "2i", 0.2777, 0.973, 0.238], ["C", "2i", 0.2872, 0.2421, 0.9599], ["C", "2i", 0.3216, 0.6596, 0.3724], ["C", "2i", 0.3738, 0.7776, 0.3138], ["C", "2i", 0.4008, 0.5492, 0.3537], ["C", "2i", 0.4272, 0.3307, 0.7846], ["C", "2i", 0.4724, 0.447, 0.7232], ["C", "2i", 0.5007, 0.2164, 0.7643], ["N", "2i", 0.1547, 0.2542, 0.0168], ["N", "2i", 0.1836, 0.0598, 0.2743], ["N", "2i", 0.2987, 0.8937, 0.331], ["N", "2i", 0.304, 0.3244, 0.8681], ["H", "2i", 0.0297, 0.6257, 0.01], ["H", "2i", 0.0716, 0.0991, 0.4494], ["H", "2i", 0.1586, 0.4663, 0.8047], ["H", "2i", 0.2147, 0.8891, 0.5209], ["H", "2i", 0.2204, 0.6521, 0.4306], ["H", "2i", 0.3232, 0.959, 0.1433], ["H", "2i", 0.3747, 0.1794, 0.9847], ["H", "2i", 0.3581, 0.455, 0.3965], ["H", "2i", 0.4157, 0.5366, 0.7387], ["H", "2i", 0.453, 0.1187, 0.802], ["I", "2i", 0.206, 0.7897, 0.7903]], "relaxed_in": "r²SCAN+rVV10", "starting_structure": "a measured one from the Crystallography Open Database"}, "values": {"filled_shells": {"Cu 3d": {"electrons_per_atom": 9.7, "centre_eV": -0.79, "lower_mark_eV": -2.7, "upper_mark_eV": -0.1}, "C 2p": {"electrons_per_atom": 2.6, "centre_eV": -6.17, "lower_mark_eV": -10.5, "upper_mark_eV": -2.0}, "N 2p": {"electrons_per_atom": 3.2, "centre_eV": -6.48, "lower_mark_eV": -11.0, "upper_mark_eV": -2.9}, "H 1s": {"electrons_per_atom": 0.7, "centre_eV": -7.69, "lower_mark_eV": -11.0, "upper_mark_eV": -5.2}, "I 5p": {"electrons_per_atom": 5.7, "centre_eV": -1.76, "lower_mark_eV": -2.6, "upper_mark_eV": -0.4}}, "shares_within_0.3_eV_of_the_valence_band_top_percent": {"Cu 3d": 71, "I 5p": 15, "N 2p": 6, "C 2p": 2, "the rest": 5}, "shares_within_0.3_eV_of_the_conduction_band_bottom_percent": {"C 2p": 83, "N 2p": 9, "Cu 3d": 1, "H 1s": 1, "the rest": 7}, "shares_of_the_highest_filled_state_percent": {"Cu 3d": 69, "I 5p": 15, "N 2p": 7, "C 2p": 2, "the rest": 7}, "shares_of_the_lowest_empty_state_percent": {"C 2p": 81, "N 2p": 10, "Cu 3d": 1, "I 5p": 1, "H 1s": 1, "the rest": 7}}, "ground_state": {"method": "r²SCAN+rVV10", "program": "our DFT code", "energy_above_hull_meV_per_atom": 216, "magnetic_order": "none"}, "notes_on_the_results": {"notes": ["What a shell has below the lowest energy that is counted, as in the 2s bands of N, O and F, is left out, so its count can be short. That limit may run through a band here, so the marks and centres of C 2p, N 2p and H 1s may depend on it.", "The remaining notes are on the crystal's structure and ground state.", "Its volume ends 6% smaller than in the measured structure from which it began. The calculation leaves out thermal and zero-point expansion."]}, "run_times": {"this_property": ["Our DFT code, r²SCAN+rVV10 single point with density of states (56 atoms, 36 k-points, 392-point k-mesh for the density of states): 6.4 min on 16 vCPUs (Intel Xeon)."]}}